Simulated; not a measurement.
{"material": "Ni2TaGa", "space_group": "Fm-3m (225)", "method": "Plane-wave PAW DFT in our DFT code, on a perfect, fully ordered crystal, which may really be disordered, or stable only at another pressure or temperature. The main method, r²SCAN, relaxed it at 0 K within its space group, and searched its primitive cell for a lower electronic or magnetic state. Its Fermi surface is in r²SCAN, PBEsol, LAK (the meta-GGA of Lebeda, Aschebrock and Kümmel), HSE06 and r²SCAN with spin–orbit coupling, all from that structure and any moments, with no further search. Spin–orbit coupling is left out unless it's named. The interpolated bands were cut into sheets at a row of energies, for a thermal mean at 295 K, and Chambers's formula was summed over the electrons' semiclassical orbits on them, without magnetic breakdown. Except in any section on phonons, the scattering isn't calculated. Every state is assumed to have either the same mean free path λ or the same relaxation time, whose size then cancels from the weak-field Hall coefficient.", "definitions": "The Hall tensor R is that of E = (R B) × J, and is negative for electrons. Its mean is a third of its trace. The Hall density is 1/|eR|, from that mean, and counts the carriers only for a single round pocket. ρλ is the resistivity times an equal path, and its mean is that of the mean conductivity. The Hall mobility is the size of the mean R over the mean resistivity, so in an anisotropic metal it mixes directions. It's left out where the anisotropy is extreme, or puts it above the mobility for every choice of axes. The ballistic conductance is per area of the named plane. x lies along a, y in the plane of a and b, and z at right angles to both.", "tests": "Our tests, as shares of a Hall tensor's largest component (or of 0.5e-10 m³/C, if that is more), for assumed scattering: in the main method, finer meshes and sheets moved about 4,000 metals' tensors at 0 K by a median 0.3%, about one in 100 by over 10%, and the worst by 56%. Our own sum over the triangles stands in for the orbits where the usual sheets failed, where ρλ differs over tenfold between directions, or where the tensors at 0 and 295 K lie very far apart. In PBEsol, VASP with BoltzTraP2 repeated 131 cells of up to 8 atoms within a median 2.5% for equal paths and 5% for equal times, though a tenth were over about 20% off, and the worst 73%. The finer settings moved the mean transverse magnetoresistance at 100 T nm by a median 0.3% of itself and up to 20%, where it's over 0.001%. HSE06's k-mesh is twice as coarse as the others', and neither it nor the phonons' meshes were tested.", "lab_check": "Our Hall coefficients missed their lab check, which was fixed beforehand for equal paths. In 15 nonmagnetic compounds at room temperature, two of them silicides and none an aluminide, the main method's differed from the measured ones by a median 59%, with one sign wrong, and 5 of 14 elements' signs were wrong too. For equal times the compounds' differed by 57%, with no sign wrong. With the phonons' own scattering they differed by 39%, with no sign wrong, in the 14 that gave a value. Most of the measurements are of films or were read off figures, and three doubtful ones were left out. Other studies of three of our worst misses, which we looked for only afterwards, differ from those used by up to tenfold and lie nearer to ours, so these figures may overstate our errors up to twofold.", "series": ["Crystals in Fm-3m with 1 Ga, 2 Ni and 1 X in the primitive cell: Hall coefficients"], "doubts": ["Some of these results are doubtful; see the notes after them."], "with_the_phonons'_scattering": {"method": "The linearised Boltzmann equation was solved at 295 K, at each functional's own 0 K lattice and without spin–orbit coupling, with harmonic phonons and their couplings from density-functional perturbation theory. It leaves out thermal expansion, anharmonicity, defects and all other scattering. The mean free path is ρλ over the resistivity, averaged over three axes.", "no_result": {"r²SCAN": "Its harmonic phonons have imaginary modes, of up to 2.2i meV, beside which the scattering has no converged value.", "PBEsol": "Its harmonic phonons have imaginary modes, of up to 4.1i meV, beside which the scattering has no converged value.", "RPBE": "Its harmonic phonons have imaginary modes, of up to 2.6i meV, beside which the scattering has no converged value."}}, "Hall_coefficient_at_295_K_for_assumed_scattering_1e-10_m3_C": {"r²SCAN": {"equal_mean_free_paths": 2.87, "equal_relaxation_times": 1.61}, "PBEsol": {"equal_mean_free_paths": 2.85, "equal_relaxation_times": 1.64}, "LAK": {"equal_mean_free_paths": 2.95, "equal_relaxation_times": 1.72}, "HSE06": {"equal_mean_free_paths": 3.29, "equal_relaxation_times": 1.97}, "r²SCAN with spin–orbit coupling": {"equal_mean_free_paths": 2.86, "equal_relaxation_times": 1.57}}, "its_mean_for_equal_paths": {"sign": "All 5 methods with a value have it positive, though they share that assumption.", "range_across_methods_1e-10_m3_C": 0.44, "as_percent_of_their_mean_size": 15.0}, "from_that_mean": {"r²SCAN": {"sign": "as of holes", "Hall_density_1e22_per_cm3": 2.17, "Hall_density_per_atom": 0.282, "Hall_mobility_for_each_nm_of_path_cm2_V_s": 2.34}, "PBEsol": {"sign": "as of holes", "Hall_density_1e22_per_cm3": 2.19, "Hall_density_per_atom": 0.284, "Hall_mobility_for_each_nm_of_path_cm2_V_s": 2.33}, "LAK": {"sign": "as of holes", "Hall_density_1e22_per_cm3": 2.11, "Hall_density_per_atom": 0.274, "Hall_mobility_for_each_nm_of_path_cm2_V_s": 2.37}, "HSE06": {"sign": "as of holes", "Hall_density_1e22_per_cm3": 1.9, "Hall_density_per_atom": 0.246, "Hall_mobility_for_each_nm_of_path_cm2_V_s": 2.44}, "r²SCAN with spin–orbit coupling": {"sign": "as of holes", "Hall_density_1e22_per_cm3": 2.18, "Hall_density_per_atom": 0.283, "Hall_mobility_for_each_nm_of_path_cm2_V_s": 2.34}}, "by_band_in_r²SCAN_for_equal_paths": {"about": "The bands near the Fermi level, upwards in energy, but for those with next to no part. Two that a screw axis sticks together on a face of the zone count as one.", "bands": [{"percent_of_the_conductivity": 59.3, "part_of_the_mean_Hall_coefficient_1e-10_m3_C": 5.08}, {"percent_of_the_conductivity": 40.7, "part_of_the_mean_Hall_coefficient_1e-10_m3_C": -2.21}]}, "magnetoresistance": {"about": "The rise of the resistivity in a field, in % and to no finer than 0.001, for equal paths. It depends only on the field times the path. A mean is over fields and currents along x, y and z. These values have no lab check.", "transverse_mean": {"r²SCAN": {"100 T nm": 0.56, "1000 T nm": 34.0}, "PBEsol": {"100 T nm": 0.57, "1000 T nm": 34.0}, "LAK": {"100 T nm": 0.55, "1000 T nm": 34.0}, "HSE06": {"100 T nm": 0.63, "1000 T nm": 38.0}, "r²SCAN with spin–orbit coupling": {"100 T nm": 0.54, "1000 T nm": 34.0}}, "longitudinal_mean": {"r²SCAN": {"100 T nm": 0.18, "1000 T nm": 3.5}, "PBEsol": {"100 T nm": 0.2, "1000 T nm": 4.0}, "LAK": {"100 T nm": 0.17, "1000 T nm": 3.2}, "HSE06": {"100 T nm": 0.19, "1000 T nm": 3.3}, "r²SCAN with spin–orbit coupling": {"100 T nm": 0.16, "1000 T nm": 3.4}}}, "Fermi_surface": {"r²SCAN": {"rho_lambda_1e-16_ohm_m2": 12.3, "mean_speed_1e5_m_s": 4.41, "ballistic_conductance_1e15_S_m2": {"(001)": 0.585, "(110)": 0.608, "(111)": 0.634}}, "PBEsol": {"rho_lambda_1e-16_ohm_m2": 12.3, "mean_speed_1e5_m_s": 4.14, "ballistic_conductance_1e15_S_m2": {"(001)": 0.585, "(110)": 0.608, "(111)": 0.634}}, "LAK": {"rho_lambda_1e-16_ohm_m2": 12.5, "mean_speed_1e5_m_s": 4.42, "ballistic_conductance_1e15_S_m2": {"(001)": 0.574, "(110)": 0.597, "(111)": 0.624}}, "HSE06": {"rho_lambda_1e-16_ohm_m2": 13.5, "mean_speed_1e5_m_s": 5.87, "ballistic_conductance_1e15_S_m2": {"(001)": 0.526, "(110)": 0.553, "(111)": 0.576}}, "r²SCAN with spin–orbit coupling": {"rho_lambda_1e-16_ohm_m2": 12.2, "mean_speed_1e5_m_s": 4.37, "ballistic_conductance_1e15_S_m2": {"(001)": 0.586, "(110)": 0.609, "(111)": 0.636}}}, "at_0_K": {"Hall_coefficient_1e-10_m3_C": {"r²SCAN": {"equal_mean_free_paths": 2.91, "equal_relaxation_times": 1.69}}, "largest_change_of_a_component_with_finer_meshes_and_sheets_in_r²SCAN": {"equal_mean_free_paths": {"1e-10_m3_C": 0.003, "percent_of_the_largest_component": 0.1}, "equal_relaxation_times": {"1e-10_m3_C": 0.002, "percent_of_the_largest_component": 0.1}}}, "copper_calculated_likewise": {"Hall_coefficient_at_295_K_1e-10_m3_C": {"with_the_phonons'_scattering": {"r²SCAN": -0.399, "PBEsol": -0.389, "RPBE": -0.477}, "equal_mean_free_paths": {"r²SCAN": -0.357, "PBEsol": -0.358, "LAK": -0.35, "HSE06": -0.375}, "equal_relaxation_times": {"r²SCAN": -0.452, "PBEsol": -0.453, "LAK": -0.444, "HSE06": -0.472}}, "transverse_magnetoresistance_at_100_T_nm_percent": {"r²SCAN": 0.027, "PBEsol": 0.027, "LAK": 0.027, "HSE06": 0.028}}, "structure_in_r²SCAN": {"conventional_cell": {"lengths_A": [5.923, 5.923, 5.923], "angles_deg": [90.0, 90.0, 90.0]}, "primitive_vectors_A": [[0.0, 2.9615, 2.9615], [2.9615, 0.0, 2.9615], [2.9615, 2.9615, 0.0]], "fractional_sites": [["Ni", 0.25, 0.25, 0.25], ["Ni", 0.75, 0.75, 0.75], ["Ta", 0.0, 0.0, 0.0], ["Ga", 0.5, 0.5, 0.5]]}, "notes_on_the_results": {"doubts": ["In HSE06 the program warned of a possible lower state, with a gap or unpaired spins, though true metals can get that warning too. None was searched for.", "Its lattice has imaginary harmonic phonons at 295 K in r²SCAN, PBEsol and RPBE, of up to 4.1i meV. Whether the real crystal keeps this structure wasn't calculated."]}, "run_times": ["r²SCAN relaxation of the crystal, with a search for lower electronic states, in our DFT code (4 atoms): 21 s on 32 vCPUs (AMD EPYC).", "r²SCAN Fermi sheets at 295 K, with their orbits in a magnetic field, in our DFT code (4 atoms): 84 s on 16 vCPUs (AMD EPYC).", "r²SCAN Fermi sheets at 0 K, with their orbits in a magnetic field, in our DFT code, 2 runs (4 atoms): 9 to 26 s each on 16 vCPUs (AMD EPYC).", "PBEsol Fermi sheets at 295 K, with their orbits in a magnetic field, in our DFT code (4 atoms): 62 s on 16 vCPUs (AMD EPYC).", "LAK Fermi sheets at 295 K, with their orbits in a magnetic field, in our DFT code (4 atoms): 65 s on 16 vCPUs (AMD EPYC).", "HSE06 Fermi sheets at 295 K, with their orbits in a magnetic field, in our DFT code (4 atoms): 67 s on 16 vCPUs (AMD EPYC).", "r²SCAN with spin–orbit coupling Fermi sheets at 295 K, with their orbits in a magnetic field, in our DFT code (4 atoms): 38 s on 16 vCPUs (AMD EPYC 9R45).", "r²SCAN phonons and their Hall coefficient, in our DFT code (4 atoms): 832 s on 32 vCPUs (Intel Xeon).", "PBEsol relaxation of the crystal, with a search for lower electronic states, in our DFT code (4 atoms): 26 s on 32 vCPUs (Intel Xeon).", "PBEsol phonons and their Hall coefficient, in our DFT code (4 atoms): 629 s on 32 vCPUs (Intel Xeon).", "RPBE relaxation of the crystal, with a search for lower electronic states, in our DFT code (4 atoms): 36 s on 32 vCPUs (AMD EPYC 9755).", "RPBE phonons and their Hall coefficient, in our DFT code (4 atoms): 800 s on 32 vCPUs (AMD EPYC 9755)."]}